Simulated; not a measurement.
{"formula": "Ca4Bi2O", "space_group": "I4/mmm", "property": "doping limits", "method": {"name": "r²SCAN+rVV10 supercells of the charged native defects, at one k-point, corrected for their size, and set against HSE06's band edges", "program": "VASP 6.6.1, with our DFT code for the band edges and the permittivity, and pydefect 0.10.1 for the correction", "known_error": "Where two crystals' limits differed by 0.75 eV or more, the one with the lower value had reached the higher measured carrier density in 26 of 26 p-type pairs, mostly against three oxides, and 36 of 47 n-type ones, and in wide gaps the limits can be too hopeful by 0.7 eV or more."}, "notes": ["The limits are from vacancies of Ca, Bi and O; interstitial Ca, Bi and O; the antisites O on Bi, O on Ca, Bi on Ca, Ca on O, Ca on Bi and Bi on O. Net charges are in brackets, with any spin. With its electrons paired, each is taken at its usual charges, or, if it has none, at growing charges of both signs, up to one that is too great for it, and beyond 4 only as far as its ions' full charges lead. Unpaired electrons are tried where one of those states has a level for them. A listed state needn't be the defect's stable one anywhere in the gap, and at a high charge may include carriers that the host traps beside it. The supercell has 49 atoms, and its images lie 10.5 Å apart. There, at one mean-value k-point, away from Γ, VASP relaxed 110 defect structures with PBEsol, and then, with r²SCAN+rVV10, each defect's best at each charge that it held. A relaxation stops, often at its first step in the second functional, once it is predicted to gain under 4 meV more in the first or 8 meV in the second, and that gain is counted. One that runs out of steps may have up to 50 meV left. The size correction (after Kumagai and Oba) uses a static permittivity of 18 to 44 by axis.", "A limit is the Fermi level at which the first of these native defects costs nothing, and says nothing of whether a dopant dissolves or is shallow.", "The remaining notes are on the crystal's structure and ground state.", "Without spin–orbit coupling, the gap in r²SCAN+rVV10 of a compound of Pb, Bi or Po can be far wider than the real one, as it is in PbTe and Bi₂Te₃.", "With spin–orbit coupling a gap in r²SCAN+rVV10 is usually too narrow, so it needn't be nearer the real one than the gap without."], "values": {"host_band_gap_eV": 1.43, "p_type_limit_above_valence_band_eV": -0.75, "n_type_limit_below_conduction_band_eV": -0.4, "growth_for_these_limits": "the best for each doping"}, "structure": {"cell": {"a": 4.715, "c": 16.432}, "sites": [["Ca", "4c", 0, 0.5, 0], ["Ca", "4e", 0, 0, 0.1632], ["Bi", "4e", 0, 0, 0.3594], ["O", "2a", 0, 0, 0]], "relaxed_in": "r²SCAN+rVV10", "starting_structure": "a calculated one from the Materials Project"}, "ground_state": {"method": "r²SCAN+rVV10", "program": "our DFT code", "energy_above_hull_meV_per_atom": 0, "magnetic_order": "none"}, "notes_on_the_results": {"notes": ["Aligned by the mean electrostatic potential, HSE06's valence-band top lies 0.15 eV below r²SCAN+rVV10's, and its conduction-band bottom 0.16 eV above r²SCAN+rVV10's, whose gap is 1.11 eV with the supercell's settings. These values leave out spin–orbit coupling, which narrows the ground state's gap by 0.52 eV. The chemical potentials are bounded by the crystal's competing phases, calculated in our DFT code with r²SCAN+rVV10 at 0 K, and by O₂ at 1000 K and 1 bar, with free energies from CODATA and the NIST-JANAF tables. Any lower form of its own formula is ignored.", "p-type limit: −0.75 eV, counted from the valence-band top into the gap, and so inside the band. Only with the Fermi level there would the O vacancy (2+) and Bi on Ca (+) cost nothing. This is in the growth that favours p-type doping most, with chemical potentials, counted from the elements at 0 K, of −1.74 eV for Ca, −0.26 eV for Bi and −4.82 eV for O, in equilibrium with solid CaO from the Materials Project.", "In that growth, with the Fermi level at the valence-band top, the formation energies, in the order in which the donors would pin it, are 1.49 eV for the O vacancy (2+), 0.75 eV for Bi on Ca (+), 2.38 eV for interstitial Bi (3+), 2.45 eV for the Bi vacancy (3+), 1.80 eV for interstitial Ca (2+), 3.97 eV for Ca on O (4+), 2.14 eV for the Bi vacancy (2+, spin 1/2), 3.34 eV for Ca on O (3+, spin 1/2), 1.18 eV for the O vacancy (+, spin 1/2), 4.78 eV for Ca on Bi (4+, spin 1/2), 2.52 eV for interstitial Bi (2+, spin 1/2), 4.81 eV for Ca on Bi (3+), 3.82 eV for Ca on O (2+), 2.21 eV for O on Bi (+), 2.54 eV for the Bi vacancy (+), 5.35 eV for Ca on Bi (2+, spin 1/2), 2.70 eV for interstitial Bi (+) and 6.23 eV for Ca on Bi (+, spin 1). Where a defect costs more at a greater charge, by these energies it never takes that charge with the Fermi level in the gap. Around the O vacancy (2+), its 6 nearest Ca (at first 2.36 to 2.68 Å away) move about 0.2 Å outwards.", "n-type limit: −0.40 eV, counted from the conduction-band bottom into the gap, and so inside the band. Only with the Fermi level there would the Ca vacancy (2−) cost nothing. This is in the growth that favours n-type doping most, with chemical potentials, counted from the elements at 0 K, of 0.00 eV for Ca, −2.87 eV for Bi and −6.56 eV for O, in equilibrium with elemental Ca and solid CaO from the Materials Project.", "In that growth, with the Fermi level at the conduction-band bottom, the formation energies, in the order in which the acceptors would pin it, are 0.80 eV for the Ca vacancy (2−), 2.16 eV for interstitial O (2−), 4.67 eV for O on Ca (4−), 6.86 eV for Bi on Ca (5−), 4.65 eV for O on Ca (3−, spin 1/2), 5.43 eV for Bi on Ca (3−), 5.07 eV for O on Ca (2−), 5.36 eV for Bi on Ca (2−, spin 1/2), 4.36 eV for Ca on Bi (−), 4.87 eV for Bi on O (−), 4.91 eV for interstitial Bi (−) and 5.51 eV for Bi on Ca (−). Where a defect costs more at a greater charge, by these energies it never takes that charge with the Fermi level in the gap. Around the Ca vacancy (2−), its 2 nearest O (at first 2.36 Å away) move about 0.15 Å outwards.", "O on Ca (2+), O on Ca (+), Bi on Ca (3+), Bi on Ca (2+) and Ca on Bi (5+) are left out, since each doesn't hold that charge here, and takes electrons from the valence band or from distant atoms. The Bi vacancy (3−), the Bi vacancy (−), the Bi vacancy (2−), interstitial Bi (3−), interstitial Bi (2−), Bi on Ca (4−), Ca on O (2−), Ca on O (−), Ca on Bi (3−) and Ca on Bi (2−) are left out, since each doesn't hold that charge here, and gives electrons to the conduction band or to distant atoms. Whether a defect holds a charge was tested only in PBEsol or r²SCAN, so a state that is left out might be held with the Fermi level between r²SCAN's band edge and HSE06's. Both limits lie beyond r²SCAN's own band edges, so such a state could pin the Fermi level sooner. A hole or an electron in a wide orbital that is made of a band's own states is taken to move with that band's edge from r²SCAN to HSE06. The formation energies above include that change, which is 0.65 eV for Ca on Bi (−). Far inside a band, a charge state that wasn't calculated can form first. So may one that the defect doesn't hold at the band's edge. Such a limit can therefore be too hopeful, by up to about 1 eV."]}, "run_times": {"this_property": ["Our DFT code, r²SCAN single point, 2 runs (7 atoms): 5 s (75 k-points) and 6 s (243 k-points) on 4 vCPUs (AMD EPYC).", "Our DFT code, r²SCAN single point with band energies, 4 runs (7 atoms): from 5 s (75 k-points, bands at 12 k-points) to 8 s (75 k-points, bands at 39 k-points) on 4 vCPUs (AMD EPYC), summing to 25 s.", "Our DFT code, HSE06 single point with band energies (7 atoms, 147 k-points, bands at 3 k-points): 61 s on 16 vCPUs (AMD EPYC).", "Our DFT code, r²SCAN DFPT Γ-point phonons, permittivity and Born charges with their ground state (7 atoms, 147 k-points, 1,176-point k-mesh for the density and further k-points of its own for the field's response): 82 s on 16 vCPUs (AMD EPYC).", "Our DFT code, r²SCAN DFPT Γ-point phonons with their ground state (7 atoms, 512 k-points): 41 s on 16 vCPUs (AMD EPYC).", "pydefect, finite-size charge corrections, 141 runs: 2 to 5 s each on 4 vCPUs, summing to 5.9 min.", "Its runs, timed or not, include those on the perfect crystal, and any on an element, but not those behind its hull of competing phases."]}}